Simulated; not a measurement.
{"material": "amorphous Sc₀.₇Ge₀.₃O₁.₆₅ on GaN", "family": "amorphous insulators on GaN and silicon carbide", "design": {"channel": "GaN", "host": "Sc", "guest": "Ge", "share": 0.3, "nitrogen": 0}, "what": "one periodic stack of amorphous Sc₀.₇Ge₀.₃O₁.₆₅ and GaN(0001), with two interfaces", "formula": "Ga120Sc30Ge13H18N120O80", "method": "Quenched from the melt with the learned potential PET-MAD, and partly relaxed in r²SCAN with the channel's inner planes held. The barriers use this stack's line-up, HSE06 edges for the channel, and dielectric-dependent PBE0 edges for the vibrating glass. The channel is two mirrored halves, whose backs are capped with hydrogen and face each other across a gap.", "check_against_measurements": {"summary": "Barriers for holes were compared with 18 photoemission values from three groups, mostly of simple oxides on GaN. A change of insulator within one group's values was 0.63 eV off, against 1.03 eV for predicting no change, but among the metal oxides alone it was hardly better than predicting no change. Barriers for electrons failed the same check (1.6 eV off, no better than no change), and oxynitrides, the interface's own dipole and the other properties are unchecked.", "properties": {"barrier for holes": {"bar": "missed, with an error in a change of 0.63 eV, where 0.5 was allowed and predicting no change gives 1.03", "least_change_taken_as_resolved": "0.65 eV"}}, "failed": {"barrier for electrons": "an error in a change of 1.63 eV, against a bar of 0.50 and 1.60 for predicting no change"}}, "known_limit": "Against 12 measured cases on GaN and SiC, ten of this method's conduction edges were within about 0.8 eV, as often high as low. MgO's was about 3 eV too low, and that of an oxide of Al and Ti 1.5 eV too high. So a change in the barrier for electrons between insulators was no better than predicting none.", "caveats": ["By our own rule, a cell is partly crystallised if its cations' strongest Bragg peak is over half a perfect crystal's. Glassy ones have 0.15 to 0.4 of it, and some lie between.", "The hybrid's gaps of these glasses can miss those of real films by about 2 eV either way. Silica's is 9.9 eV against a measured 8.9 (Afanas'ev and Stesmans, 2000), and MgO's barriers on GaN are 2.3 eV for holes and 0.1 for electrons, against a measured 1.2 and 2.8 (Supardan and colleagues, 2019)."], "quench_ps": 13.8, "partly_crystallised": false, "strongest_bragg_peak_of_the_cations": 0.237, "barriers_ev": {"electrons": 1.73, "holes": 1.099}, "r2scan_gap_at_one_k_point_ev": 2.381, "largest_force_left_ev_angstrom": 0.087, "structure_from_learned_potential": {"lattice_angstrom": [[9.567, 5.524, 0.0], [-9.567, 5.524, 0.0], [0.0, 0.0, 46.143]], "sites_fractional": [["Ga", 0.9914, 0.4977, 0.6092], ["Ga", 0.1631, 0.8291, 0.6089], ["Ga", 0.9981, 0.9968, 0.6074], ["Ga", 0.1644, 0.3326, 0.6062], ["Ga", 0.3294, 0.6607, 0.6099], ["Ga", 0.3313, 0.1658, 0.6066], ["Ga", 0.4951, 0.4967, 0.6052], ["Ga", 0.6622, 0.8275, 0.6072], ["Ga", 0.489, 0.9896, 0.6112], ["Ga", 0.6619, 0.3244, 0.6065], ["Ga", 0.8265, 0.6603, 0.6076], ["Ga", 0.8294, 0.1635, 0.6067], ["N", 0.1628, 0.6624, 0.5955], ["N", 0.3289, 0.9968, 0.5948], ["N", 0.1642, 0.1644, 0.5938], ["N", 0.3298, 0.498, 0.593], ["N", 0.4954, 0.8288, 0.5954], ["N", 0.4975, 0.3305, 0.5934], ["N", 0.6634, 0.6635, 0.5932], ["N", 0.8296, 0.9943, 0.594], ["N", 0.6573, 0.1543, 0.5943], ["N", 0.8261, 0.495, 0.5937], ["N", 0.9955, 0.8273, 0.5947], ["N", 0.9968, 0.3334, 0.5939], ["Ga", 0.1663, 0.6658, 0.5526], ["Ga", 0.3333, 0.9992, 0.5522], ["Ga", 0.1664, 0.1665, 0.5514], ["Ga", 0.3328, 0.5005, 0.5512], ["Ga", 0.4991, 0.833, 0.5525], ["Ga", 0.4999, 0.333, 0.5512], ["Ga", 0.6669, 0.6668, 0.5512], ["Ga", 0.8329, 0.9992, 0.5517], ["Ga", 0.6648, 0.164, 0.552], ["Ga", 0.8329, 0.4996, 0.5516], ["Ga", 0.9998, 0.8325, 0.552], ["Ga", 0.9997, 0.334, 0.5517], ["N", 0.0, 0.5, 0.5379], ["N", 0.1667, 0.8333, 0.5379], ["N", 0.0, 0.0, 0.5379], ["N", 0.1667, 0.3333, 0.5379], ["N", 0.3333, 0.6667, 0.5379], ["N", 0.3333, 0.1667, 0.5379], ["N", 0.5, 0.5, 0.5379], ["N", 0.6667, 0.8333, 0.5379], ["N", 0.5, 0.0, 0.5379], ["N", 0.6667, 0.3333, 0.5379], ["N", 0.8333, 0.6667, 0.5379], ["N", 0.8333, 0.1667, 0.5379], ["Ga", 0.0, 0.5, 0.4955], ["Ga", 0.1667, 0.8333, 0.4955], ["Ga", 0.0, 0.0, 0.4955], ["Ga", 0.1667, 0.3333, 0.4955], ["Ga", 0.3333, 0.6667, 0.4955], ["Ga", 0.3333, 0.1667, 0.4955], ["Ga", 0.5, 0.5, 0.4955], ["Ga", 0.6667, 0.8333, 0.4955], ["Ga", 0.5, 0.0, 0.4955], ["Ga", 0.6667, 0.3333, 0.4955], ["Ga", 0.8333, 0.6667, 0.4955], ["Ga", 0.8333, 0.1667, 0.4955], ["N", 0.1667, 0.6667, 0.4816], ["N", 0.3333, 1.0, 0.4816], ["N", 0.1667, 0.1667, 0.4816], ["N", 0.3333, 0.5, 0.4816], ["N", 0.5, 0.8333, 0.4816], ["N", 0.5, 0.3333, 0.4816], ["N", 0.6667, 0.6667, 0.4816], ["N", 0.8333, 1.0, 0.4816], ["N", 0.6667, 0.1667, 0.4816], ["N", 0.8333, 0.5, 0.4816], ["N", 0.0, 0.8333, 0.4816], ["N", 1.0, 0.3333, 0.4816], ["Ga", 0.1667, 0.6667, 0.4392], ["Ga", 0.3333, 1.0, 0.4392], ["Ga", 0.1667, 0.1667, 0.4392], ["Ga", 0.3333, 0.5, 0.4392], ["Ga", 0.5, 0.8333, 0.4392], ["Ga", 0.5, 0.3333, 0.4392], ["Ga", 0.6667, 0.6667, 0.4392], ["Ga", 0.8333, 1.0, 0.4392], ["Ga", 0.6667, 0.1667, 0.4392], ["Ga", 0.8333, 0.5, 0.4392], ["Ga", 0.0, 0.8333, 0.4392], ["Ga", 1.0, 0.3333, 0.4392], ["N", 0.0, 0.5, 0.4253], ["N", 0.1667, 0.8333, 0.4253], ["N", 0.0, 0.0, 0.4253], ["N", 0.1667, 0.3333, 0.4253], ["N", 0.3333, 0.6667, 0.4253], ["N", 0.3333, 0.1667, 0.4253], ["N", 0.5, 0.5, 0.4253], ["N", 0.6667, 0.8333, 0.4253], ["N", 0.5, 0.0, 0.4253], ["N", 0.6667, 0.3333, 0.4253], ["N", 0.8333, 0.6667, 0.4253], ["N", 0.8333, 0.1667, 0.4253], ["Ga", 0.0, 0.5, 0.3829], ["Ga", 0.1667, 0.8333, 0.3829], ["Ga", 0.0, 0.0, 0.3829], ["Ga", 0.1667, 0.3333, 0.3829], ["Ga", 0.3333, 0.6667, 0.3829], ["Ga", 0.3333, 0.1667, 0.3829], ["Ga", 0.5, 0.5, 0.3829], ["Ga", 0.6667, 0.8333, 0.3829], ["Ga", 0.5, 0.0, 0.3829], ["Ga", 0.6667, 0.3333, 0.3829], ["Ga", 0.8333, 0.6667, 0.3829], ["Ga", 0.8333, 0.1667, 0.3829], ["N", 0.1667, 0.6667, 0.369], ["N", 0.3333, 1.0, 0.369], ["N", 0.1667, 0.1667, 0.369], ["N", 0.3333, 0.5, 0.369], ["N", 0.5, 0.8333, 0.369], ["N", 0.5, 0.3333, 0.369], ["N", 0.6667, 0.6667, 0.369], ["N", 0.8333, 1.0, 0.369], ["N", 0.6667, 0.1667, 0.369], ["N", 0.8333, 0.5, 0.369], ["N", 0.0, 0.8333, 0.369], ["N", 1.0, 0.3333, 0.369], ["H", 0.3333, 1.0, 0.3469], ["H", 0.1667, 0.1667, 0.3469], ["H", 0.3333, 0.5, 0.3469], ["H", 0.5, 0.8333, 0.3469], ["H", 0.6667, 0.6667, 0.3469], ["H", 0.6667, 0.1667, 0.3469], ["H", 0.8333, 0.5, 0.3469], ["H", 0.0, 0.8333, 0.3469], ["H", 1.0, 0.3333, 0.3469], ["Ga", 0.0004, 0.5016, 0.999], ["Ga", 0.1688, 0.837, 0.0015], ["Ga", 0.0037, 0.0009, 0.9993], ["Ga", 0.1705, 0.3363, 0.0072], ["Ga", 0.3367, 0.6749, 0.9978], ["Ga", 0.338, 0.1683, 0.0012], ["Ga", 0.5075, 0.5071, 0.9994], ["Ga", 0.6741, 0.8405, 0.9996], ["Ga", 0.506, 0.0052, 0.001], ["Ga", 0.67, 0.3379, 0.9984], ["Ga", 0.8341, 0.6705, 0.9989], ["Ga", 0.8381, 0.1664, 0.9996], ["N", 0.1676, 0.6674, 0.0133], ["N", 0.3372, 0.0031, 0.0152], ["N", 0.1691, 0.1679, 0.0142], ["N", 0.3372, 0.5067, 0.0124], ["N", 0.5047, 0.8356, 0.0137], ["N", 0.5034, 0.3376, 0.0138], ["N", 0.6695, 0.6722, 0.0141], ["N", 0.84, 0.0035, 0.0145], ["N", 0.6742, 0.1732, 0.0129], ["N", 0.835, 0.5033, 0.0136], ["N", 0.0017, 0.8354, 0.0138], ["N", 0.003, 0.3358, 0.0141], ["Ga", 0.1667, 0.6663, 0.0557], ["Ga", 0.334, 0.0002, 0.0568], ["Ga", 0.1665, 0.1647, 0.0571], ["Ga", 0.3362, 0.5034, 0.0564], ["Ga", 0.501, 0.8335, 0.0559], ["Ga", 0.5012, 0.3342, 0.056], ["Ga", 0.6678, 0.668, 0.056], ["Ga", 0.834, 0.0001, 0.0562], ["Ga", 0.6677, 0.1681, 0.0557], ["Ga", 0.8332, 0.5005, 0.0557], ["Ga", 0.9996, 0.833, 0.0561], ["Ga", 0.9984, 0.3336, 0.0569], ["N", 0.0, 0.5, 0.0702], ["N", 0.1667, 0.8333, 0.0702], ["N", 0.0, 0.0, 0.0702], ["N", 0.1667, 0.3333, 0.0702], ["N", 0.3333, 0.6667, 0.0702], ["N", 0.3333, 0.1667, 0.0702], ["N", 0.5, 0.5, 0.0702], ["N", 0.6667, 0.8333, 0.0702], ["N", 0.5, 0.0, 0.0702], ["N", 0.6667, 0.3333, 0.0702], ["N", 0.8333, 0.6667, 0.0702], ["N", 0.8333, 0.1667, 0.0702], ["Ga", 0.0, 0.5, 0.1126], ["Ga", 0.1667, 0.8333, 0.1126], ["Ga", 0.0, 0.0, 0.1126], ["Ga", 0.1667, 0.3333, 0.1126], ["Ga", 0.3333, 0.6667, 0.1126], ["Ga", 0.3333, 0.1667, 0.1126], ["Ga", 0.5, 0.5, 0.1126], ["Ga", 0.6667, 0.8333, 0.1126], ["Ga", 0.5, 0.0, 0.1126], ["Ga", 0.6667, 0.3333, 0.1126], ["Ga", 0.8333, 0.6667, 0.1126], ["Ga", 0.8333, 0.1667, 0.1126], ["N", 0.1667, 0.6667, 0.1264], ["N", 0.3333, 1.0, 0.1264], ["N", 0.1667, 0.1667, 0.1264], ["N", 0.3333, 0.5, 0.1264], ["N", 0.5, 0.8333, 0.1264], ["N", 0.5, 0.3333, 0.1264], ["N", 0.6667, 0.6667, 0.1264], ["N", 0.8333, 1.0, 0.1264], ["N", 0.6667, 0.1667, 0.1264], ["N", 0.8333, 0.5, 0.1264], ["N", 0.0, 0.8333, 0.1264], ["N", 1.0, 0.3333, 0.1264], ["Ga", 0.1667, 0.6667, 0.1689], ["Ga", 0.3333, 1.0, 0.1689], ["Ga", 0.1667, 0.1667, 0.1689], ["Ga", 0.3333, 0.5, 0.1689], ["Ga", 0.5, 0.8333, 0.1689], ["Ga", 0.5, 0.3333, 0.1689], ["Ga", 0.6667, 0.6667, 0.1689], ["Ga", 0.8333, 1.0, 0.1689], ["Ga", 0.6667, 0.1667, 0.1689], ["Ga", 0.8333, 0.5, 0.1689], ["Ga", 0.0, 0.8333, 0.1689], ["Ga", 1.0, 0.3333, 0.1689], ["N", 0.0, 0.5, 0.1827], ["N", 0.1667, 0.8333, 0.1827], ["N", 0.0, 0.0, 0.1827], ["N", 0.1667, 0.3333, 0.1827], ["N", 0.3333, 0.6667, 0.1827], ["N", 0.3333, 0.1667, 0.1827], ["N", 0.5, 0.5, 0.1827], ["N", 0.6667, 0.8333, 0.1827], ["N", 0.5, 0.0, 0.1827], ["N", 0.6667, 0.3333, 0.1827], ["N", 0.8333, 0.6667, 0.1827], ["N", 0.8333, 0.1667, 0.1827], ["Ga", 0.0, 0.5, 0.2251], ["Ga", 0.1667, 0.8333, 0.2251], ["Ga", 0.0, 0.0, 0.2251], ["Ga", 0.1667, 0.3333, 0.2251], ["Ga", 0.3333, 0.6667, 0.2251], ["Ga", 0.3333, 0.1667, 0.2251], ["Ga", 0.5, 0.5, 0.2251], ["Ga", 0.6667, 0.8333, 0.2251], ["Ga", 0.5, 0.0, 0.2251], ["Ga", 0.6667, 0.3333, 0.2251], ["Ga", 0.8333, 0.6667, 0.2251], ["Ga", 0.8333, 0.1667, 0.2251], ["N", 0.1667, 0.6667, 0.239], ["N", 0.3333, 1.0, 0.239], ["N", 0.1667, 0.1667, 0.239], ["N", 0.3333, 0.5, 0.239], ["N", 0.5, 0.8333, 0.239], ["N", 0.5, 0.3333, 0.239], ["N", 0.6667, 0.6667, 0.239], ["N", 0.8333, 1.0, 0.239], ["N", 0.6667, 0.1667, 0.239], ["N", 0.8333, 0.5, 0.239], ["N", 0.0, 0.8333, 0.239], ["N", 1.0, 0.3333, 0.239], ["H", 0.3333, 1.0, 0.2611], ["H", 0.1667, 0.1667, 0.2611], ["H", 0.3333, 0.5, 0.2611], ["H", 0.5, 0.8333, 0.2611], ["H", 0.6667, 0.6667, 0.2611], ["H", 0.6667, 0.1667, 0.2611], ["H", 0.8333, 0.5, 0.2611], ["H", 0.0, 0.8333, 0.2611], ["H", 1.0, 0.3333, 0.2611], ["O", 0.1061, 0.9341, 0.8965], ["O", 0.9496, 0.4787, 0.6481], ["Sc", 0.7804, 0.8748, 0.8219], ["O", 0.2904, 0.9224, 0.8414], ["O", 0.9637, 0.2837, 0.7483], ["Sc", 0.4542, 0.6285, 0.7692], ["Sc", 0.1581, 0.3649, 0.7253], ["O", 0.3366, 0.7055, 0.9581], ["O", 0.3381, 0.4231, 0.748], ["O", 0.4098, 0.2014, 0.7527], ["Sc", 0.1993, 0.0139, 0.933], ["O", 0.6992, 0.6439, 0.6989], ["O", 0.2838, 0.0974, 0.8035], ["O", 0.3317, 0.1763, 0.9615], ["Sc", 0.8372, 0.0038, 0.6693], ["Sc", 0.6059, 0.9533, 0.7743], ["Ge", 0.3888, 0.0217, 0.8116], ["Sc", 0.7794, 0.1513, 0.7225], ["O", 0.9687, 0.4657, 0.9604], ["O", 0.4945, 0.5086, 0.6456], ["O", 0.1531, 0.8301, 0.6491], ["O", 0.7118, 0.8614, 0.9601], ["O", 0.1788, 0.1659, 0.8603], ["O", 0.3243, 0.9246, 0.9144], ["O", 0.7691, 0.0739, 0.8047], ["O", 0.9401, 0.3225, 0.857], ["Ge", 0.3149, 0.4932, 0.6696], ["O", 0.5097, 0.7947, 0.7395], ["Sc", 0.1033, 0.023, 0.8272], ["O", 0.8398, 0.3253, 0.6973], ["O", 0.1306, 0.2081, 0.8052], ["O", 0.1766, 0.9879, 0.6904], ["Sc", 0.9881, 0.3388, 0.6687], ["O", 0.6051, 0.1122, 0.7449], ["Sc", 0.7294, 0.8192, 0.7277], ["O", 0.0072, 0.0022, 0.6474], ["Sc", 0.2942, 0.2635, 0.7776], ["O", 0.6585, 0.3521, 0.958], ["O", 0.6722, 0.8116, 0.6486], ["Sc", 0.6078, 0.2784, 0.7687], ["O", 0.976, 0.6531, 0.7001], ["Sc", 0.1631, 0.1586, 0.675], ["O", 0.5955, 0.7911, 0.7967], ["Sc", 0.8109, 0.6362, 0.865], ["Ge", 0.2981, 0.9383, 0.6736], ["Ge", 0.3365, 0.307, 0.8734], ["O", 0.8096, 0.8732, 0.9112], ["O", 0.9216, 0.8393, 0.8499], ["O", 0.1936, 0.8621, 0.9618], ["O", 0.6134, 0.6253, 0.7517], ["Sc", 0.6646, 0.6827, 0.9308], ["O", 0.4004, 0.467, 0.8025], ["O", 0.636, 0.4497, 0.7958], ["Sc", 0.086, 0.2841, 0.8409], ["Sc", 0.2095, 0.8139, 0.8791], ["O", 0.8019, 0.6504, 0.6486], ["O", 0.3068, 0.8365, 0.7049], ["O", 0.6488, 0.2886, 0.6458], ["O", 0.8721, 0.1554, 0.9607], ["Ge", 0.3124, 0.5548, 0.9004], ["O", 0.4696, 0.6214, 0.6917], ["O", 0.27, 0.4253, 0.8696], ["O", 0.9331, 0.0657, 0.8442], ["O", 0.8826, 0.7898, 0.7477], ["Sc", 0.7835, 0.2618, 0.821], ["Sc", 0.949, 0.142, 0.7802], ["Ge", 0.5449, 0.4879, 0.8222], ["Sc", 0.9695, 0.9944, 0.8834], ["O", 0.269, 0.6742, 0.8867], ["O", 0.7365, 0.5723, 0.9056], ["O", 0.1051, 0.1182, 0.7516], ["O", 0.3438, 0.1782, 0.6477], ["O", 0.8523, 0.1642, 0.6456], ["O", 0.1885, 0.4367, 0.9248], ["Sc", 0.8113, 0.4753, 0.6806], ["Sc", 0.5181, 0.4666, 0.72], ["O", 0.0163, 0.0024, 0.9586], ["O", 0.7923, 0.0054, 0.7508], ["O", 0.5153, 0.5144, 0.9597], ["O", 0.8219, 0.6633, 0.9595], ["O", 0.0074, 0.1889, 0.6939], ["O", 0.0137, 0.3584, 0.8036], ["Sc", 0.7767, 0.5858, 0.7643], ["O", 0.3099, 0.3479, 0.6932], ["O", 0.0069, 0.6406, 0.8731], ["O", 0.5863, 0.3925, 0.6871], ["O", 0.4447, 0.0996, 0.6927], ["Ge", 0.9175, 0.455, 0.872], ["O", 0.1644, 0.8896, 0.75], ["Sc", 0.3823, 0.0206, 0.7384], ["O", 0.8803, 0.3979, 0.9079], ["Ge", 0.8677, 0.0032, 0.9412], ["O", 0.6714, 0.6501, 0.8365], ["O", 0.4992, 0.0038, 0.9617], ["O", 0.1585, 0.5381, 0.7508], ["Ge", 0.9914, 0.4373, 0.771], ["O", 0.4026, 0.9346, 0.7804], ["O", 0.1784, 0.342, 0.6466], ["Ge", 0.0379, 0.9376, 0.758], ["Sc", 0.4755, 0.8102, 0.6927], ["O", 0.8879, 0.9008, 0.6973], ["O", 0.9715, 0.591, 0.7649], ["O", 0.3626, 0.2501, 0.9063], ["Ge", 0.5029, 0.2394, 0.6678], ["O", 0.1709, 0.4839, 0.692], ["O", 0.6769, 0.9657, 0.6971], ["O", 0.5664, 0.1604, 0.8123], ["O", 0.4867, 0.611, 0.907], ["Ge", 0.3497, 0.8629, 0.9474], ["Sc", 0.8286, 0.5089, 0.9384], ["Sc", 0.113, 0.6891, 0.7315], ["O", 0.9585, 0.938, 0.7937], ["Ge", 0.6405, 0.6471, 0.664], ["O", 0.7843, 0.4386, 0.8485], ["Sc", 0.4819, 0.3394, 0.9412], ["Sc", 0.9836, 0.8169, 0.6769], ["O", 0.9659, 0.1367, 0.9132], ["Sc", 0.9897, 0.3263, 0.9313], ["O", 0.4365, 0.9407, 0.6508], ["O", 0.8041, 0.3434, 0.7817], ["O", 0.4824, 0.3638, 0.8508], ["O", 0.3377, 0.6442, 0.6493], ["O", 0.6778, 0.4309, 0.7387]]}, "structure_after_r2scan": {"lattice_angstrom": [[9.567, 5.524, 0.0], [-9.567, 5.524, 0.0], [0.0, 0.0, 46.143]], "sites_fractional": [["Ga", 0.9925, 0.4988, 0.6093], ["Ga", 0.1642, 0.8302, 0.6092], ["Ga", 0.9991, 0.9979, 0.6077], ["Ga", 0.1651, 0.3333, 0.6066], ["Ga", 0.3299, 0.6609, 0.6096], ["Ga", 0.3323, 0.1669, 0.607], ["Ga", 0.4963, 0.4976, 0.6055], ["Ga", 0.6636, 0.8288, 0.6073], ["Ga", 0.4891, 0.9907, 0.611], ["Ga", 0.6632, 0.3256, 0.6068], ["Ga", 0.8275, 0.6611, 0.6078], ["Ga", 0.8305, 0.1643, 0.6069], ["N", 0.1635, 0.6637, 0.5954], ["N", 0.3291, 0.998, 0.5946], ["N", 0.1652, 0.1653, 0.594], ["N", 0.3308, 0.4978, 0.5929], ["N", 0.4965, 0.8297, 0.5953], ["N", 0.4988, 0.3316, 0.5935], ["N", 0.6645, 0.6643, 0.5933], ["N", 0.8309, 0.9956, 0.594], ["N", 0.6585, 0.1557, 0.5944], ["N", 0.8269, 0.4959, 0.5938], ["N", 0.9963, 0.8283, 0.5948], ["N", 0.9979, 0.3344, 0.594], ["Ga", 0.1663, 0.6661, 0.5527], ["Ga", 0.3332, 0.9994, 0.5522], ["Ga", 0.1666, 0.1667, 0.5517], ["Ga", 0.3328, 0.5003, 0.5513], ["Ga", 0.4993, 0.8332, 0.5526], ["Ga", 0.5, 0.3332, 0.5514], ["Ga", 0.667, 0.6668, 0.5513], ["Ga", 0.8331, 0.9994, 0.5518], ["Ga", 0.6649, 0.1641, 0.5521], ["Ga", 0.8329, 0.4997, 0.5517], ["Ga", 0.9998, 0.8326, 0.5523], ["Ga", 0.9999, 0.3342, 0.5519], ["N", 0.0, 0.5, 0.5379], ["N", 0.1667, 0.8333, 0.5379], ["N", 0.0, 0.0, 0.5379], ["N", 0.1667, 0.3333, 0.5379], ["N", 0.3333, 0.6667, 0.5379], ["N", 0.3333, 0.1667, 0.5379], ["N", 0.5, 0.5, 0.5379], ["N", 0.6667, 0.8333, 0.5379], ["N", 0.5, 0.0, 0.5379], ["N", 0.6667, 0.3333, 0.5379], ["N", 0.8333, 0.6667, 0.5379], ["N", 0.8333, 0.1667, 0.5379], ["Ga", 0.0, 0.5, 0.4955], ["Ga", 0.1667, 0.8333, 0.4955], ["Ga", 0.0, 0.0, 0.4955], ["Ga", 0.1667, 0.3333, 0.4955], ["Ga", 0.3333, 0.6667, 0.4955], ["Ga", 0.3333, 0.1667, 0.4955], ["Ga", 0.5, 0.5, 0.4955], ["Ga", 0.6667, 0.8333, 0.4955], ["Ga", 0.5, 0.0, 0.4955], ["Ga", 0.6667, 0.3333, 0.4955], ["Ga", 0.8333, 0.6667, 0.4955], ["Ga", 0.8333, 0.1667, 0.4955], ["N", 0.1667, 0.6667, 0.4816], ["N", 0.3333, 1.0, 0.4816], ["N", 0.1667, 0.1667, 0.4816], ["N", 0.3333, 0.5, 0.4816], ["N", 0.5, 0.8333, 0.4816], ["N", 0.5, 0.3333, 0.4816], ["N", 0.6667, 0.6667, 0.4816], ["N", 0.8333, 1.0, 0.4816], ["N", 0.6667, 0.1667, 0.4816], ["N", 0.8333, 0.5, 0.4816], ["N", 0.0, 0.8333, 0.4816], ["N", 1.0, 0.3333, 0.4816], ["Ga", 0.1667, 0.6667, 0.4392], ["Ga", 0.3333, 1.0, 0.4392], ["Ga", 0.1667, 0.1667, 0.4392], ["Ga", 0.3333, 0.5, 0.4392], ["Ga", 0.5, 0.8333, 0.4392], ["Ga", 0.5, 0.3333, 0.4392], ["Ga", 0.6667, 0.6667, 0.4392], ["Ga", 0.8333, 1.0, 0.4392], ["Ga", 0.6667, 0.1667, 0.4392], ["Ga", 0.8333, 0.5, 0.4392], ["Ga", 0.0, 0.8333, 0.4392], ["Ga", 1.0, 0.3333, 0.4392], ["N", 0.0, 0.5, 0.4253], ["N", 0.1667, 0.8333, 0.4253], ["N", 0.0, 0.0, 0.4253], ["N", 0.1667, 0.3333, 0.4253], ["N", 0.3333, 0.6667, 0.4253], ["N", 0.3333, 0.1667, 0.4253], ["N", 0.5, 0.5, 0.4253], ["N", 0.6667, 0.8333, 0.4253], ["N", 0.5, 0.0, 0.4253], ["N", 0.6667, 0.3333, 0.4253], ["N", 0.8333, 0.6667, 0.4253], ["N", 0.8333, 0.1667, 0.4253], ["Ga", 0.0, 0.5, 0.3829], ["Ga", 0.1667, 0.8333, 0.3829], ["Ga", 0.0, 0.0, 0.3829], ["Ga", 0.1667, 0.3333, 0.3829], ["Ga", 0.3333, 0.6667, 0.3829], ["Ga", 0.3333, 0.1667, 0.3829], ["Ga", 0.5, 0.5, 0.3829], ["Ga", 0.6667, 0.8333, 0.3829], ["Ga", 0.5, 0.0, 0.3829], ["Ga", 0.6667, 0.3333, 0.3829], ["Ga", 0.8333, 0.6667, 0.3829], ["Ga", 0.8333, 0.1667, 0.3829], ["N", 0.1667, 0.6667, 0.369], ["N", 0.3333, 1.0, 0.369], ["N", 0.1667, 0.1667, 0.369], ["N", 0.3333, 0.5, 0.369], ["N", 0.5, 0.8333, 0.369], ["N", 0.5, 0.3333, 0.369], ["N", 0.6667, 0.6667, 0.369], ["N", 0.8333, 1.0, 0.369], ["N", 0.6667, 0.1667, 0.369], ["N", 0.8333, 0.5, 0.369], ["N", 0.0, 0.8333, 0.369], ["N", 1.0, 0.3333, 0.369], ["H", 0.3333, 1.0, 0.3469], ["H", 0.1667, 0.1667, 0.3469], ["H", 0.3333, 0.5, 0.3469], ["H", 0.5, 0.8333, 0.3469], ["H", 0.6667, 0.6667, 0.3469], ["H", 0.6667, 0.1667, 0.3469], ["H", 0.8333, 0.5, 0.3469], ["H", 0.0, 0.8333, 0.3469], ["H", 1.0, 0.3333, 0.3469], ["Ga", 0.0001, 0.5013, 0.9991], ["Ga", 0.1691, 0.8371, 0.0015], ["Ga", 0.0032, 0.0008, 0.9994], ["Ga", 0.1704, 0.3362, 0.0068], ["Ga", 0.3368, 0.6753, 0.9977], ["Ga", 0.3382, 0.1684, 0.0011], ["Ga", 0.5074, 0.5069, 0.9993], ["Ga", 0.6738, 0.8402, 0.9996], ["Ga", 0.5061, 0.0053, 0.001], ["Ga", 0.6702, 0.338, 0.9984], ["Ga", 0.8342, 0.6705, 0.9989], ["Ga", 0.8378, 0.1663, 0.9995], ["N", 0.1678, 0.6675, 0.0133], ["N", 0.3375, 0.0034, 0.0152], ["N", 0.1694, 0.1682, 0.0141], ["N", 0.3373, 0.5069, 0.0124], ["N", 0.5049, 0.8359, 0.0137], ["N", 0.5036, 0.3377, 0.0138], ["N", 0.6696, 0.6722, 0.0141], ["N", 0.8399, 0.0034, 0.0146], ["N", 0.6742, 0.1732, 0.013], ["N", 0.835, 0.5033, 0.0137], ["N", 0.0021, 0.8358, 0.0139], ["N", 0.0027, 0.3354, 0.0141], ["Ga", 0.1667, 0.6664, 0.0557], ["Ga", 0.334, 0.0003, 0.0567], ["Ga", 0.1665, 0.1648, 0.0569], ["Ga", 0.3362, 0.5034, 0.0562], ["Ga", 0.501, 0.8336, 0.0558], ["Ga", 0.5013, 0.3342, 0.0559], ["Ga", 0.6678, 0.668, 0.0559], ["Ga", 0.8339, 0.0, 0.0562], ["Ga", 0.6677, 0.1681, 0.0557], ["Ga", 0.833, 0.5005, 0.0556], ["Ga", 0.9995, 0.833, 0.056], ["Ga", 0.9984, 0.3336, 0.0567], ["N", 0.0, 0.5, 0.0702], ["N", 0.1667, 0.8333, 0.0702], ["N", 0.0, 0.0, 0.0702], ["N", 0.1667, 0.3333, 0.0702], ["N", 0.3333, 0.6667, 0.0702], ["N", 0.3333, 0.1667, 0.0702], ["N", 0.5, 0.5, 0.0702], ["N", 0.6667, 0.8333, 0.0702], ["N", 0.5, 0.0, 0.0702], ["N", 0.6667, 0.3333, 0.0702], ["N", 0.8333, 0.6667, 0.0702], ["N", 0.8333, 0.1667, 0.0702], ["Ga", 0.0, 0.5, 0.1126], ["Ga", 0.1667, 0.8333, 0.1126], ["Ga", 0.0, 0.0, 0.1126], ["Ga", 0.1667, 0.3333, 0.1126], ["Ga", 0.3333, 0.6667, 0.1126], ["Ga", 0.3333, 0.1667, 0.1126], ["Ga", 0.5, 0.5, 0.1126], ["Ga", 0.6667, 0.8333, 0.1126], ["Ga", 0.5, 0.0, 0.1126], ["Ga", 0.6667, 0.3333, 0.1126], ["Ga", 0.8333, 0.6667, 0.1126], ["Ga", 0.8333, 0.1667, 0.1126], ["N", 0.1667, 0.6667, 0.1264], ["N", 0.3333, 1.0, 0.1264], ["N", 0.1667, 0.1667, 0.1264], ["N", 0.3333, 0.5, 0.1264], ["N", 0.5, 0.8333, 0.1264], ["N", 0.5, 0.3333, 0.1264], ["N", 0.6667, 0.6667, 0.1264], ["N", 0.8333, 1.0, 0.1264], ["N", 0.6667, 0.1667, 0.1264], ["N", 0.8333, 0.5, 0.1264], ["N", 0.0, 0.8333, 0.1264], ["N", 1.0, 0.3333, 0.1264], ["Ga", 0.1667, 0.6667, 0.1689], ["Ga", 0.3333, 1.0, 0.1689], ["Ga", 0.1667, 0.1667, 0.1689], ["Ga", 0.3333, 0.5, 0.1689], ["Ga", 0.5, 0.8333, 0.1689], ["Ga", 0.5, 0.3333, 0.1689], ["Ga", 0.6667, 0.6667, 0.1689], ["Ga", 0.8333, 1.0, 0.1689], ["Ga", 0.6667, 0.1667, 0.1689], ["Ga", 0.8333, 0.5, 0.1689], ["Ga", 0.0, 0.8333, 0.1689], ["Ga", 1.0, 0.3333, 0.1689], ["N", 0.0, 0.5, 0.1827], ["N", 0.1667, 0.8333, 0.1827], ["N", 0.0, 0.0, 0.1827], ["N", 0.1667, 0.3333, 0.1827], ["N", 0.3333, 0.6667, 0.1827], ["N", 0.3333, 0.1667, 0.1827], ["N", 0.5, 0.5, 0.1827], ["N", 0.6667, 0.8333, 0.1827], ["N", 0.5, 0.0, 0.1827], ["N", 0.6667, 0.3333, 0.1827], ["N", 0.8333, 0.6667, 0.1827], ["N", 0.8333, 0.1667, 0.1827], ["Ga", 0.0, 0.5, 0.2251], ["Ga", 0.1667, 0.8333, 0.2251], ["Ga", 0.0, 0.0, 0.2251], ["Ga", 0.1667, 0.3333, 0.2251], ["Ga", 0.3333, 0.6667, 0.2251], ["Ga", 0.3333, 0.1667, 0.2251], ["Ga", 0.5, 0.5, 0.2251], ["Ga", 0.6667, 0.8333, 0.2251], ["Ga", 0.5, 0.0, 0.2251], ["Ga", 0.6667, 0.3333, 0.2251], ["Ga", 0.8333, 0.6667, 0.2251], ["Ga", 0.8333, 0.1667, 0.2251], ["N", 0.1667, 0.6667, 0.239], ["N", 0.3333, 1.0, 0.239], ["N", 0.1667, 0.1667, 0.239], ["N", 0.3333, 0.5, 0.239], ["N", 0.5, 0.8333, 0.239], ["N", 0.5, 0.3333, 0.239], ["N", 0.6667, 0.6667, 0.239], ["N", 0.8333, 1.0, 0.239], ["N", 0.6667, 0.1667, 0.239], ["N", 0.8333, 0.5, 0.239], ["N", 0.0, 0.8333, 0.239], ["N", 1.0, 0.3333, 0.239], ["H", 0.3333, 1.0, 0.2611], ["H", 0.1667, 0.1667, 0.2611], ["H", 0.3333, 0.5, 0.2611], ["H", 0.5, 0.8333, 0.2611], ["H", 0.6667, 0.6667, 0.2611], ["H", 0.6667, 0.1667, 0.2611], ["H", 0.8333, 0.5, 0.2611], ["H", 0.0, 0.8333, 0.2611], ["H", 1.0, 0.3333, 0.2611], ["O", 0.1061, 0.9333, 0.8972], ["O", 0.95, 0.4807, 0.6481], ["Sc", 0.7832, 0.88, 0.8224], ["O", 0.2861, 0.9269, 0.8415], ["O", 0.9643, 0.2861, 0.7484], ["Sc", 0.4562, 0.6312, 0.7706], ["Sc", 0.1585, 0.3694, 0.7257], ["O", 0.338, 0.707, 0.9581], ["O", 0.339, 0.428, 0.7485], ["O", 0.4101, 0.2048, 0.7526], ["Sc", 0.2003, 0.0149, 0.9334], ["O", 0.698, 0.6495, 0.699], ["O", 0.2855, 0.1013, 0.8033], ["O", 0.3346, 0.1781, 0.9615], ["Sc", 0.8384, 0.0065, 0.6697], ["Sc", 0.6071, 0.9592, 0.7756], ["Ge", 0.3883, 0.0237, 0.8117], ["Sc", 0.7802, 0.153, 0.7228], ["O", 0.9686, 0.4649, 0.9606], ["O", 0.4969, 0.5134, 0.6457], ["O", 0.1536, 0.8331, 0.6492], ["O", 0.7124, 0.8609, 0.9603], ["O", 0.1796, 0.1666, 0.8607], ["O", 0.3259, 0.9263, 0.9145], ["O", 0.7721, 0.0771, 0.8053], ["O", 0.9405, 0.3249, 0.8572], ["Ge", 0.313, 0.4962, 0.67], ["O", 0.5061, 0.7968, 0.7407], ["Sc", 0.1063, 0.0256, 0.8272], ["O", 0.8389, 0.3269, 0.6975], ["O", 0.1318, 0.2113, 0.8055], ["O", 0.1784, 0.9909, 0.6904], ["Sc", 0.9877, 0.3409, 0.6689], ["O", 0.6036, 0.1125, 0.7449], ["Sc", 0.7349, 0.824, 0.7281], ["O", 0.0081, 0.0047, 0.6476], ["Sc", 0.2953, 0.2671, 0.7777], ["O", 0.6597, 0.3523, 0.9582], ["O", 0.6795, 0.8158, 0.6482], ["Sc", 0.6089, 0.2812, 0.7683], ["O", 0.9748, 0.6553, 0.7003], ["Sc", 0.1633, 0.1611, 0.6756], ["O", 0.5996, 0.796, 0.7971], ["Sc", 0.8128, 0.6401, 0.8656], ["Ge", 0.2998, 0.9407, 0.6736], ["Ge", 0.338, 0.3083, 0.8733], ["O", 0.8115, 0.8733, 0.9114], ["O", 0.9251, 0.8426, 0.8502], ["O", 0.1951, 0.8626, 0.9619], ["O", 0.6144, 0.6299, 0.7518], ["Sc", 0.6646, 0.6832, 0.9309], ["O", 0.4037, 0.4719, 0.8031], ["O", 0.6363, 0.4505, 0.7957], ["Sc", 0.0868, 0.2862, 0.8411], ["Sc", 0.2086, 0.8164, 0.8793], ["O", 0.8035, 0.6518, 0.6488], ["O", 0.3048, 0.8391, 0.7053], ["O", 0.6507, 0.2938, 0.6461], ["O", 0.8709, 0.1546, 0.9607], ["Ge", 0.313, 0.5574, 0.8999], ["O", 0.4652, 0.6221, 0.6922], ["O", 0.2727, 0.4278, 0.8695], ["O", 0.9353, 0.0689, 0.8445], ["O", 0.8842, 0.793, 0.7482], ["Sc", 0.7841, 0.2643, 0.8212], ["Sc", 0.9499, 0.1453, 0.7804], ["Ge", 0.5475, 0.4895, 0.8225], ["Sc", 0.9718, 0.9965, 0.8835], ["O", 0.2723, 0.6783, 0.8861], ["O", 0.7341, 0.5705, 0.9062], ["O", 0.1058, 0.1218, 0.7518], ["O", 0.3451, 0.1837, 0.6479], ["O", 0.8528, 0.1657, 0.6457], ["O", 0.1871, 0.4395, 0.9241], ["Sc", 0.8112, 0.4771, 0.6807], ["Sc", 0.5173, 0.4707, 0.7201], ["O", 0.0168, 0.0028, 0.9589], ["O", 0.7918, 0.008, 0.7515], ["O", 0.517, 0.5138, 0.9598], ["O", 0.8238, 0.6636, 0.9597], ["O", 0.0046, 0.1906, 0.6943], ["O", 0.0149, 0.363, 0.8039], ["Sc", 0.7757, 0.5897, 0.7648], ["O", 0.308, 0.3503, 0.6937], ["O", 0.0065, 0.6419, 0.8742], ["O", 0.586, 0.3955, 0.6873], ["O", 0.4454, 0.1024, 0.6929], ["Ge", 0.917, 0.4566, 0.8722], ["O", 0.1639, 0.8917, 0.7505], ["Sc", 0.3813, 0.0234, 0.7387], ["O", 0.8797, 0.3983, 0.908], ["Ge", 0.8683, 0.0033, 0.9412], ["O", 0.675, 0.6519, 0.8365], ["O", 0.5008, 0.0046, 0.9617], ["O", 0.1566, 0.5408, 0.7508], ["Ge", 0.9907, 0.4395, 0.7712], ["O", 0.4007, 0.9353, 0.7807], ["O", 0.1774, 0.3421, 0.6469], ["Ge", 0.0391, 0.9415, 0.7583], ["Sc", 0.475, 0.8099, 0.6976], ["O", 0.8933, 0.9063, 0.6979], ["O", 0.968, 0.5912, 0.7652], ["O", 0.3645, 0.2515, 0.9061], ["Ge", 0.5038, 0.2423, 0.6681], ["O", 0.1693, 0.4867, 0.6922], ["O", 0.6789, 0.9641, 0.6982], ["O", 0.5669, 0.1592, 0.8123], ["O", 0.4871, 0.6143, 0.9071], ["Ge", 0.3513, 0.8644, 0.9473], ["Sc", 0.8299, 0.5096, 0.9385], ["Sc", 0.1102, 0.6905, 0.7318], ["O", 0.9598, 0.942, 0.794], ["Ge", 0.6434, 0.6509, 0.6638], ["O", 0.7856, 0.4429, 0.8487], ["Sc", 0.4845, 0.3402, 0.9408], ["Sc", 0.9858, 0.82, 0.677], ["O", 0.9681, 0.1379, 0.9135], ["Sc", 0.989, 0.3262, 0.9312], ["O", 0.4368, 0.9488, 0.6501], ["O", 0.8031, 0.3403, 0.7815], ["O", 0.4837, 0.3641, 0.8508], ["O", 0.3325, 0.6413, 0.6486], ["O", 0.6778, 0.4355, 0.7389]]}, "definitions": "The barrier for holes is the channel's valence edge less the insulator's, and that for electrons is the insulator's conduction edge less the channel's. By our own rule, the glass's valence edge passes over one filled level for every 20 anions, which in oxides usually puts it 0.2 to 0.7 eV under the highest, and with nitrogen can put it further. Its conduction edge passes over up to as many empty levels that are spread over fewer than ten atoms.", "run_times": ["r²SCAN and HSE06 on the channel's crystal (4 atoms): 11 s on 16 vCPUs (Intel Xeon).", "melt, quench and vibrations of the glass with PET-MAD, 6 runs (106 atoms): 1,790 to 2,184 s each on 4 vCPUs (AMD EPYC).", "r²SCAN relaxation of the glass in the DFT code, 6 runs (106 atoms): 248 to 671 s each on 16 vCPUs (AMD EPYC, Intel Xeon).", "levels of the glass in the DFT code, once with HSE06 and twice with dielectric-dependent PBE0, 6 runs (106 atoms): 254 to 544 s each on 16 vCPUs (AMD EPYC, Intel Xeon).", "melt and quench of the insulator on the channel with PET-MAD, 10 runs (291 atoms): 584 to 1,786 s each on 16 vCPUs (AMD EPYC, Intel Xeon).", "r²SCAN relaxation of the stack in the DFT code, 10 runs (381 atoms): 307 to 1,155 s each on 16 vCPUs (AMD EPYC, Intel Xeon)."]}